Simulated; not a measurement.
{"material": "amorphous SiO₂/largely crystalline HfO₂ with an oxide layer of 75% Gd and 25% Dy", "family": "dipole layers between amorphous silica and largely crystalline hafnia", "design": {"dopant": "Dy", "codopant": "Gd", "share": 75}, "added_cations_1e14_per_cm2": {"Dy": 1.81, "Gd": 5.44}, "method": "Learned potentials made this structure. NEP89 quenched the two films, and PET-MAD relaxed them, and then, with every mass set to 25 u, melted the middle of the stack at 5000 K, held it at 3200 K for 4.5 ps, cooled it to 1400 K in 9 ps and then to 100 K, and relaxed it. r²SCAN in VASP at 420 eV (PAW, Γ point, dipole correction) then relaxed it for up to 12 steps, towards 0.12 eV/Å. Atoms tagged 0 stayed where the potentials put them, and those tagged 2 moved as one body. A threshold shift is the vacuum step of a blank, which is the same stack with a layer of HfO₂, less this stack's. The learned potential is poor for open 4f shells, so it melted Y in place of Dy, and only the DFT relaxation tells the two apart. There Dy is trivalent, with its 4f electrons held in the core, so their levels are left out of the gap. The learned potential is poor for open 4f shells, so it melted Y in place of Gd, and only the DFT relaxation tells the two apart. There Gd is trivalent, with its 4f electrons held in the core, so their levels are left out of the gap. Our DFT code has no PAW file of Eu, Gd or Yb with 4f in the core, so VASP calculated these cells. The undoped ones are our DFT code's.", "check_against_measurements": "This method missed its check: for six elements, differences between mean shifts were 0.32 V off, where 0.25 was allowed and predicting no change gives 0.44. That supports a large change's direction, and not its size. The other quantities are unchecked. Measured with Dy alone, in other stacks: about −0.25 V from a 1 nm cap, of which an unknown share reached the interface (Van Elshocht et al., Journal of Vacuum Science and Technology B 27, 209, 2009). Measured with Gd alone, in other stacks: about −0.35 V from a cap of unknown dose, though +0.11 V without the gate's silicon overlayer (Caraveo-Frescas et al., Applied Physics Letters, 2012).", "limits": "There is no silicon channel, gate metal or fixed charge, and the layer was put at the interface by hand. The potentials have no explicit long-range electrostatics. PET-MAD's energies favour large dipoles more than r²SCAN's do, so it probably exaggerates differences between layers. The slab's free faces can set its gap. The melt's height is fixed by an assumed volume for each oxide, which the added thickness mostly repeats.", "note": "This is one small glass. Its step scatters from glass to glass by 0.6 to 1.2 V, depending on the layer, so only the mean of many is a prediction. A state's shares are of its weight inside VASP's PAW spheres, and another division would give other shares.", "caution": "Some of these results are doubtful; see the notes after them.", "zero_of_the_shifts": "The blank only adds HfO₂ to HfO₂, which should shift nothing, yet its vacuum step lies 0.26 ± 0.05 V from that of the stack with no layer, for an unknown cause. So the zero of these shifts is unsure by about that much, and those from the blank were mostly more negative than the measured ones.", "threshold_shift_of_all_cells_V": {"mean": -0.475, "standard_error": 0.069, "cells": 128, "mean_from_the_stack_with_no_layer": -0.21}, "r2SCAN": {"vacuum_step_hafnia_less_silica_eV": -1.736, "slab_gap_eV": 3.969, "highest_filled_state_shares": {"O": 0.94, "Si": 0.0, "Hf": 0.02, "Gd": 0.03, "Dy": 0.01}, "lowest_empty_state_shares": {"O": 0.14, "Si": 0.0, "Hf": 0.86, "Gd": 0.0, "Dy": 0.0}, "threshold_shift_V": 0.034, "largest_force_left_eV_per_angstrom": 0.128, "dopants": {"Dy": {"effective_coordination_number": 5.16, "oxygen_bond_angstrom": 2.273, "share_of_its_oxygens_on_Si": 0.64, "share_of_its_oxygens_on_Hf": 0.64}, "Gd": {"effective_coordination_number": 5.28, "oxygen_bond_angstrom": 2.276, "share_of_its_oxygens_on_Si": 0.69, "share_of_its_oxygens_on_Hf": 0.46}}, "Si_O_Si_bridges": 38, "oxygens_on_one_Si": 20, "O_O_bonds": 0}, "structure_from_the_learned_potentials": {"cell_angstrom": [10.5, 10.5, 29.0], "elements": "O O O O O Si Si Si Si O Si Si O O O O O O O O Si Si O O Si Si O O O O Si O O Si Si O O Si O O Si Si Si Si O Si O O O O O O Si Si O O O Si O O O O O Si O O O O O Si O O Hf O Hf Hf Hf Hf O O O O O O O O O O O Hf O O O O O O O O O O O O O O Hf Hf Hf O O O O O Hf Hf Hf O O O O O Hf Hf Hf Hf Hf Hf O Hf O Hf Hf O O O O O Hf Hf O O Hf O O O Gd Gd O Gd Dy O Gd O Gd O O Dy O O O O O O O Gd", "tags": "01101001111001001110010101100011110000111111101110000111000000000011100122111121112121122122212112121221121221212121121212212222112211112122211211111111111111111111", "positions_angstrom": [[1.5, 6.109, 8.461], [10.402, 4.916, 11.593], [3.856, 9.226, 10.765], [9.453, 1.032, 5.134], [0.777, 7.125, 16.224], [4.208, 8.184, 6.139], [9.647, 2.476, 5.929], [10.37, 7.153, 14.818], [4.76, 8.248, 14.455], [3.997, 2.213, 10.828], [6.981, 4.101, 9.282], [3.072, 6.487, 8.328], [7.533, 4.379, 7.83], [10.103, 5.69, 14.341], [8.498, 3.562, 5.515], [2.8, 2.696, 7.453], [1.968, 1.426, 9.599], [1.532, 2.615, 12.053], [5.738, 7.514, 11.271], [9.347, 2.106, 7.492], [7.524, 4.675, 6.244], [9.104, 5.271, 10.823], [7.769, 8.031, 7.573], [3.02, 5.365, 13.226], [6.704, 9.218, 7.602], [0.152, 6.946, 8.854], [7.95, 6.068, 11.689], [3.265, 4.152, 5.369], [8.193, 6.123, 5.859], [9.105, 8.671, 5.333], [2.441, 1.721, 11.116], [4.807, 4.1, 14.729], [9.153, 0.562, 9.64], [5.658, 2.729, 14.864], [9.963, 10.041, 5.645], [0.976, 9.902, 5.126], [5.645, 8.907, 6.418], [2.952, 1.328, 8.318], [6.066, 0.813, 10.99], [2.494, 0.372, 12.037], [6.365, 6.047, 11.342], [4.822, 8.16, 10.06], [9.135, 10.492, 11.156], [4.531, 5.311, 13.681], [8.175, 3.871, 10.415], [2.338, 2.895, 5.896], [8.298, 9.182, 11.488], [3.809, 6.891, 9.72], [6.159, 5.352, 9.876], [3.351, 7.867, 7.492], [0.69, 3.065, 5.764], [9.98, 10.101, 7.268], [4.397, 5.188, 6.007], [5.184, 1.548, 9.87], [5.812, 8.852, 8.964], [5.642, 5.042, 12.432], [5.934, 4.643, 5.804], [2.359, 10.478, 5.741], [3.961, 5.355, 7.575], [3.424, 9.337, 5.319], [2.252, 0.192, 7.373], [2.692, 1.472, 5.146], [4.458, 0.77, 8.581], [8.807, 7.499, 6.466], [10.143, 7.243, 7.329], [4.354, 6.725, 5.392], [0.618, 8.026, 9.944], [6.088, 2.766, 9.309], [0.14, 10.289, 11.775], [9.003, 0.622, 8.049], [7.481, 0.161, 7.619], [9.433, 6.009, 9.429], [4.149, 5.015, 23.445], [5.299, 3.264, 23.87], [8.119, 4.908, 19.666], [8.253, 1.34, 19.707], [0.749, 6.861, 18.228], [8.914, 9.515, 16.598], [0.049, 3.273, 23.874], [4.134, 10.405, 19.051], [1.71, 6.788, 20.188], [10.165, 3.393, 16.841], [2.857, 3.271, 23.821], [5.354, 2.204, 16.378], [5.62, 5.015, 22.056], [1.822, 3.347, 20.269], [4.421, 8.855, 15.946], [5.619, 8.517, 22.054], [0.046, 10.272, 23.869], [8.126, 8.642, 19.733], [8.104, 10.271, 23.82], [8.146, 8.52, 21.862], [5.62, 1.518, 22.051], [5.332, 1.753, 13.59], [2.854, 10.268, 23.817], [1.856, 10.269, 20.263], [1.921, 5.09, 18.173], [2.898, 1.523, 21.862], [4.217, 6.825, 19.528], [2.897, 8.522, 21.857], [9.364, 3.084, 19.686], [5.296, 10.267, 23.866], [5.294, 6.765, 23.869], [6.786, 1.44, 18.316], [5.877, 3.154, 18.223], [1.485, 10.273, 22.344], [2.968, 1.543, 19.747], [8.148, 5.019, 21.864], [0.045, 6.77, 23.87], [7.376, 6.775, 20.152], [8.103, 6.774, 23.82], [9.784, 8.31, 18.489], [6.738, 3.267, 22.344], [0.478, 10.259, 18.64], [1.488, 3.274, 22.346], [4.119, 3.302, 19.185], [7.331, 8.973, 17.88], [8.149, 1.523, 21.863], [9.254, 0.769, 17.854], [8.106, 3.271, 23.821], [3.113, 5.172, 19.78], [4.147, 8.516, 23.442], [9.397, 8.52, 23.448], [0.446, 3.561, 18.522], [6.734, 6.767, 22.345], [9.4, 5.02, 23.448], [2.853, 6.772, 23.813], [4.152, 1.517, 23.445], [9.535, 10.262, 20.113], [0.719, 1.014, 13.452], [6.736, 10.268, 22.344], [0.369, 8.522, 22.058], [1.482, 1.594, 18.423], [0.43, 9.831, 16.7], [8.554, 1.134, 12.22], [6.844, 3.257, 20.186], [9.401, 1.522, 23.449], [3.291, 8.592, 19.755], [0.37, 1.526, 22.058], [2.898, 5.017, 21.86], [1.483, 6.771, 22.341], [8.978, 8.015, 15.177], [6.957, 10.218, 20.28], [0.369, 5.021, 22.056], [2.098, 9.069, 15.526], [1.005, 4.447, 13.306], [7.251, 2.996, 14.531], [9.02, 2.11, 15.626], [1.72, 8.687, 11.685], [10.486, 2.698, 14.161], [4.589, 10.434, 12.546], [7.426, 0.032, 15.724], [8.111, 9.441, 13.6], [3.448, 8.648, 13.559], [5.054, 6.667, 14.431], [5.748, 10.314, 17.143], [9.899, 5.477, 18.87], [7.039, 4.675, 18.001], [2.118, 0.483, 14.66], [9.683, 0.19, 14.598], [2.026, 8.567, 18.241], [0.765, 8.109, 13.81], [5.952, 9.113, 13.771], [7.063, 2.569, 12.274]]}, "structure_after_r2SCAN": {"cell_angstrom": [10.5, 10.5, 29.0], "elements": "O O O O O Si Si Si Si O Si Si O O O O O O O O Si Si O O Si Si O O O O Si O O Si Si O O Si O O Si Si Si Si O Si O O O O O O Si Si O O O Si O O O O O Si O O O O O Si O O Hf O Hf Hf Hf Hf O O O O O O O O O O O Hf O O O O O O O O O O O O O O Hf Hf Hf O O O O O Hf Hf Hf O O O O O Hf Hf Hf Hf Hf Hf O Hf O Hf Hf O O O O O Hf Hf O O Hf O O O Gd Gd O Gd Dy O Gd O Gd O O Dy O O O O O O O Gd", "tags": "01101001111001001110010101100011110000111111101110000111000000000011100122111121112121122122212112121221121221212121121212212222112211112122211211111111111111111111", "positions_angstrom": [[1.5, 6.109, 8.461], [10.556, 4.982, 11.586], [3.932, 9.157, 10.875], [9.453, 1.032, 5.134], [1.167, 7.193, 16.208], [4.208, 8.184, 6.139], [9.647, 2.476, 5.929], [10.701, 7.236, 14.835], [5.172, 8.241, 14.565], [4.07, 2.327, 10.72], [7.102, 4.028, 9.302], [3.072, 6.487, 8.328], [7.533, 4.379, 7.83], [10.344, 5.785, 14.37], [8.498, 3.562, 5.515], [2.8, 2.696, 7.453], [1.975, 1.454, 9.594], [1.702, 2.676, 12.048], [5.838, 7.442, 11.247], [9.347, 2.106, 7.492], [7.524, 4.675, 6.244], [9.227, 5.264, 10.829], [7.769, 8.031, 7.573], [3.276, 5.465, 13.41], [6.704, 9.218, 7.602], [0.175, 6.978, 8.841], [8.056, 6.012, 11.708], [3.265, 4.152, 5.369], [8.193, 6.123, 5.859], [9.105, 8.671, 5.333], [2.553, 1.789, 11.06], [5.048, 4.136, 14.887], [9.194, 0.593, 9.64], [5.914, 2.771, 14.932], [9.963, 10.041, 5.645], [0.976, 9.902, 5.126], [5.645, 8.907, 6.418], [2.952, 1.328, 8.318], [6.029, 0.769, 11.052], [2.611, 0.413, 11.932], [6.468, 5.985, 11.379], [4.877, 8.123, 10.095], [9.252, 10.505, 11.143], [4.791, 5.348, 13.838], [8.349, 3.85, 10.386], [2.338, 2.895, 5.896], [8.528, 9.126, 11.462], [3.839, 6.88, 9.714], [6.218, 5.202, 9.965], [3.351, 7.867, 7.492], [0.69, 3.065, 5.764], [9.98, 10.101, 7.268], [4.397, 5.188, 6.007], [5.241, 1.514, 9.865], [5.821, 8.849, 8.976], [5.801, 5.022, 12.536], [5.934, 4.643, 5.804], [2.359, 10.478, 5.741], [3.961, 5.355, 7.575], [3.424, 9.337, 5.319], [2.252, 0.192, 7.373], [2.692, 1.472, 5.146], [4.458, 0.77, 8.581], [8.807, 7.499, 6.466], [10.143, 7.243, 7.329], [4.354, 6.725, 5.392], [0.67, 8.094, 9.887], [6.293, 2.636, 9.34], [0.255, 10.392, 11.805], [9.003, 0.622, 8.049], [7.481, 0.161, 7.619], [9.478, 6.049, 9.448], [4.715, 5.122, 23.403], [5.865, 3.371, 23.827], [8.647, 5.006, 19.627], [8.778, 1.447, 19.68], [1.236, 6.95, 18.21], [9.368, 9.693, 16.564], [0.615, 3.38, 23.831], [4.622, 10.501, 19.044], [2.231, 6.904, 20.156], [10.65, 3.492, 16.824], [3.423, 3.378, 23.778], [5.739, 2.244, 16.467], [6.186, 5.122, 22.014], [2.338, 3.454, 20.239], [4.88, 8.913, 16.044], [6.185, 8.624, 22.011], [0.612, 10.38, 23.826], [8.656, 8.743, 19.702], [8.67, 10.378, 23.777], [8.712, 8.628, 21.82], [6.186, 1.625, 22.008], [5.476, 1.807, 13.684], [3.42, 10.375, 23.774], [2.371, 10.361, 20.227], [2.416, 5.192, 18.152], [3.464, 1.63, 21.819], [4.706, 6.92, 19.492], [3.463, 8.629, 21.814], [9.876, 3.192, 19.649], [5.862, 10.374, 23.824], [5.86, 6.872, 23.826], [7.313, 1.559, 18.298], [6.389, 3.248, 18.244], [2.051, 10.38, 22.301], [3.475, 1.648, 19.716], [8.714, 5.126, 21.822], [0.611, 6.877, 23.827], [7.916, 6.873, 20.126], [8.669, 6.881, 23.777], [10.325, 8.405, 18.538], [7.304, 3.374, 22.302], [0.97, 10.362, 18.626], [2.054, 3.381, 22.303], [4.631, 3.405, 19.199], [7.852, 9.112, 17.881], [8.715, 1.63, 21.82], [9.745, 0.879, 17.86], [8.672, 3.378, 23.778], [3.618, 5.265, 19.738], [4.713, 8.623, 23.4], [9.963, 8.627, 23.405], [0.952, 3.652, 18.485], [7.3, 6.874, 22.302], [9.966, 5.127, 23.406], [3.419, 6.879, 23.77], [4.718, 1.624, 23.402], [10.057, 10.382, 20.097], [1.032, 1.052, 13.46], [7.302, 10.376, 22.301], [0.935, 8.629, 22.015], [1.983, 1.692, 18.416], [0.879, 9.949, 16.695], [8.591, 1.071, 12.247], [7.366, 3.373, 20.167], [9.967, 1.629, 23.406], [3.769, 8.676, 19.711], [0.936, 1.633, 22.015], [3.464, 5.124, 21.817], [2.049, 6.878, 22.298], [9.357, 8.123, 15.254], [7.496, 10.329, 20.256], [0.935, 5.128, 22.013], [2.533, 9.092, 15.565], [1.255, 4.541, 13.3], [7.478, 3.035, 14.488], [9.327, 2.275, 15.646], [1.78, 8.74, 11.587], [10.835, 2.736, 14.189], [4.635, 10.443, 12.735], [7.824, 0.17, 15.738], [8.432, 9.481, 13.605], [3.813, 8.561, 13.715], [5.442, 6.655, 14.58], [6.213, 10.407, 17.187], [10.414, 5.57, 18.852], [7.588, 4.722, 17.964], [2.576, 0.484, 14.501], [10.055, 0.271, 14.654], [2.518, 8.65, 18.183], [1.053, 8.172, 13.769], [6.288, 9.131, 13.806], [7.123, 2.568, 12.239]]}, "notes_on_the_results": {"known_limit": "Where our DFT code holds a lanthanide's 4f shell in the core, it uses pslibrary's PAW files with an added f projector. That projector was set by agreement with VASP, so a repeat in VASP isn't wholly independent. "}, "run_times": ["melt and quench of 2 cells with the learned potential PET-MAD, 64 runs (164 atoms): 1,963 to 4,196 s each on 4 vCPUs (AMD EPYC, Intel Xeon).", "r²SCAN relaxation in VASP, 128 runs (164 atoms): 984 to 3,728 s each on 16 vCPUs (AMD EPYC, Intel Xeon).", "HSE06 single point in VASP, 4 runs (164 atoms): 1,331 to 1,927 s each on 16 vCPUs (AMD EPYC, Intel Xeon)."]}